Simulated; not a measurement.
{"formula": "Cu2GeS3", "space_group": "Cc", "property": "relaxed structure and ground state", "method": {"name": "PBE", "program": "VASP 6.6.1", "in_general": "The crystal is relaxed with density functional theory in VASP, a plane-wave PAW code, using PBE, a GGA functional, with spin. DFT starts from a learned potential's guess (PET-MAD or PET-OMat) where that lies near the starting structure, and from the starting structure too where the guess goes far. A few collinear magnetic orders are tried wherever a moment survives, and the relaxation keeps the starting symmetry unless such an order lowers it. All this is at 0 K, for perfectly ordered crystals, without zero-point energy, spin–orbit coupling, a Hubbard U or long-range dispersion forces. VASP gives the energies, forces and stresses, and our own optimiser moves the atoms and the cell, with the stress corrected for the finite cutoff."}, "values": {"volume_Å3_per_atom": 18.92, "density_g_per_cm3": 4.33, "formation_energy_eV_per_atom": -0.325, "band_gap_eV": 0.1, "least_direct_gap_eV": 0.13, "magnetic_order": "none"}, "structure": {"cell": {"a": 6.494, "b": 11.321, "c": 6.537, "beta": 109.12}, "sites": [["Cu", "4a", 0, 0.0841, 0], ["Cu", "4a", 0.008, 0.2517, 0.4997], ["Ge", "4a", 0.0217, 0.4123, 0.0181], ["S", "4a", 0.3807, 0.0833, 0.1312], ["S", "4a", 0.3836, 0.2484, 0.6283], ["S", "4a", 0.3882, 0.4152, 0.1263]], "relaxed_in": "PBE", "starting_structure": "a calculated one from the Materials Project", "before_relaxation": {"space_group": "Cc", "cell": {"a": 6.418, "b": 11.203, "c": 6.44, "beta": 109.07}, "sites": [["Cu", "4a", 0, 0.085, 0], ["Cu", "4a", 0.0053, 0.2519, 0.5002], ["Ge", "4a", 0.0206, 0.4126, 0.0192], ["S", "4a", 0.3801, 0.0823, 0.1335], ["S", "4a", 0.3818, 0.2471, 0.6272], ["S", "4a", 0.3846, 0.4156, 0.1247]]}}, "notes_on_the_results": {"notes": ["Relaxed Cu₂GeS₃: space group Cc, 12 atoms in the primitive cell, 18.92 Å³ per atom, 4.33 g/cm³", "Neighbours: Cu1 has 4 S at 2.29 to 2.34 Å [CuS₄ tetrahedron]. Cu2 has 4 S at 2.29 to 2.32 Å [CuS₄ tetrahedron]. Ge has 4 S (2 at 2.25, 1 at 2.36 and 1 at 2.39 Å) [GeS₄ tetrahedron, angles 105 to 114°]. S1 has 2 Cu at 2.32 and 2.34 Å and 2 Ge at 2.36 and 2.39 Å. S2 has 1 Ge at 2.25 Å and 3 Cu (1 at 2.29, 1 at 2.30 and 1 at 2.31 Å). S3 has 1 Ge at 2.25 Å and 3 Cu (1 at 2.29, 1 at 2.30 and 1 at 2.31 Å). The shortest Cu–Ge distance is 3.63 Å, Cu–Cu 3.70 Å and Ge–Ge 3.82 Å.", "Formation energy: −0.325 eV per atom, from fcc Cu (space group Fm-3m), Ge (space group Fd-3m) and orthorhombic S₈ (space group Fddd).", "Magnetism: no moments survive from a start with parallel spins.", "Band gap (PBE): 0.10 eV, indirect, from a point near k = (0.06, 0.05, 0) to Γ. At their nearest, the two edges' k-points lie 0.06 Å⁻¹ apart. The least direct gap is 0.13 eV, at a point near k = (0.02, 0, 0). Here k is in the reciprocal axes of the conventional cell."]}, "run_times": {"this_calculation": ["VASP, PBE single point, 3 runs (12 atoms): from 39 s (3×3×3 k-mesh, spin-polarised, light settings) to 82 s (128 k-points) on 16 vCPUs, summing to 3.1 min.", "The learned potential PET-OMat, finite-difference Hessian to precondition DFT's relaxation (12 atoms): 7 s on 4 vCPUs (AMD EPYC).", "VASP, PBE relaxation (12 atoms, 45 k-points, 3 steps): 56 s on 16 vCPUs (AMD EPYC).", "VASP, PBE single point with band energies (12 atoms, 100 k-points, bands at 256 k-points): 4.7 min on 16 vCPUs (Intel Xeon).", "Together these used 2.3 vCPU-hours."]}}